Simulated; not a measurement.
{"formula": "Sr5MnN5", "space_group": "C2/m", "property": "electric field gradients and quadrupole couplings", "method": {"name": "r²SCAN", "program": "dft", "known_error": "In our tests on 74 crystals, none a known magnet or with a U, 83 quadrupole couplings lay typically 10% from the measured ones, but small ones can be far off, and in four salts with nearly degenerate d orbitals Fe's Mössbauer splittings were mostly 1.6 to 3 times too large."}, "notes": ["The gradients are for atoms at rest. Vzz is the tensor's principal value of largest size. A coupling is the size of eQVzz/h, for the isotope's tabulated quadrupole moment Q (Stone, IAEA, INDC(NDS)-0833, 2021). A site's number counts its element's sites in the structure's order.", "The gradients are those of the magnetic state, whose order, uneven filling of the orbitals or slight distortion can give a site a gradient or an asymmetry that the structure's symmetry forbids. Where it makes a site's atoms differ, the largest is given. An NQR line leaves out the hyperfine field of that order, which would split it.", "The remaining notes are on the crystal's structure and ground state.", "r²SCAN can choose the wrong magnetic order, or give one to a crystal that really has none."], "caution": "Some of these results are doubtful; see the notes after them.", "values": {"sites": {"Sr1": {"Vzz_1e21_V_per_m2": -12.0, "asymmetry": 0.01, "isotope": "87Sr", "quadrupole_coupling_size_MHz": 88.6, "highest_NQR_line_MHz": 14.8}, "Sr2": {"Vzz_1e21_V_per_m2": 3.73, "asymmetry": 0.6, "isotope": "87Sr", "quadrupole_coupling_size_MHz": 27.5, "highest_NQR_line_MHz": 4.45}, "Sr3": {"Vzz_1e21_V_per_m2": -10.5, "asymmetry": 0.38, "isotope": "87Sr", "quadrupole_coupling_size_MHz": 77.7, "highest_NQR_line_MHz": 12.8}, "Sr4": {"Vzz_1e21_V_per_m2": -7.33, "asymmetry": 0.81, "isotope": "87Sr", "quadrupole_coupling_size_MHz": 54.0, "highest_NQR_line_MHz": 8.51}, "Mn": {"Vzz_1e21_V_per_m2": 3.79, "asymmetry": 0.85, "Vzz_axis": "at 51° to its shortest bond (to N)", "isotope": "55Mn", "quadrupole_coupling_size_MHz": 30.3, "highest_NQR_line_MHz": 8.19}, "N1": {"Vzz_1e21_V_per_m2": -1.87, "asymmetry": 0.94, "isotope": "14N", "quadrupole_coupling_size_MHz": 0.926, "highest_NQR_line_MHz": 0.913}, "N2": {"Vzz_1e21_V_per_m2": 0.38, "asymmetry": 0.99, "isotope": "14N", "quadrupole_coupling_size_MHz": 0.187, "highest_NQR_line_MHz": 0.187}, "N3": {"Vzz_1e21_V_per_m2": -1.75, "asymmetry": 0.45, "isotope": "14N", "quadrupole_coupling_size_MHz": 0.866, "highest_NQR_line_MHz": 0.747}}}, "structure": {"cell": {"a": 9.985, "b": 11.165, "c": 8.908, "beta": 110.56}, "sites": [["Sr", "4i", 0.0741, 0, 0.1986], ["Sr", "4i", 0.3354, 0, 0.0101], ["Sr", "4i", 0.3892, 0, 0.6135], ["Sr", "8j", 0.1733, 0.2685, 0.7584], ["Mn", "4g", 0, 0.2432, 0], ["N", "4i", 0.3432, 0, 0.3152], ["N", "8j", 0.0659, 0.3322, 0.169], ["N", "8j", 0.1326, 0.1487, 0.9868]], "relaxed_in": "r²SCAN", "starting_structure": "a guess, made by putting other elements into another crystal's structure, and relaxing or resizing it with learned potentials"}, "ground_state": {"method": "r²SCAN", "program": "dft", "energy_above_hull_meV_per_atom": 0, "magnetic_order": "antiferromagnetic"}, "notes_on_the_results": {"notes": ["By Löwdin's projections, Mn's d orbitals hold 5.43 electrons, and dxy + dx²−y² − (dxz + dyz)/2 − dz² is +0.14, with z along the axis of Vzz. These counts move charge from anions to cations, so they compare only between sites with like neighbours, and to about 0.03 electron. A positive imbalance makes Vzz more positive, but uneven p orbitals, which aren't counted, often outweigh it.", "Where the asymmetry is near 1, Vzz's sign and axis say little.", "The remaining notes are on the crystal's structure and ground state.", "Calculated moments can open a gap as narrow as this crystal's in one that is really a metal, as r²SCAN's do in TaSe₂, though a real gap may also be wider."]}, "run_times": {"this_property": ["r²SCAN single point with electric field gradients, 2 runs (44 atoms, spin-polarised): 2.8 min (72 k-points) and 5.0 min (147 k-points) on 16 vCPUs (AMD EPYC).", "r²SCAN single point (44 atoms, 100 k-points, spin-polarised): 3.7 min on 16 vCPUs (AMD EPYC).", "Together these used 3.1 vCPU-hours."]}}